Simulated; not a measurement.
{"formula": "Sc2CoCuGa4", "space_group": "Amm2", "property": "Bader charges", "method": {"name": "r²SCAN, with Bader's analysis of the density", "program": "our DFT code", "known_error": "In our tests on over 100 crystals, our DFT code's and VASP's mean charges of an element differed by 0.01 e in the median, and by about 0.3 e at most, in perchlorates, where our DFT code's match a calculation with all the electrons."}, "notes": ["Sites are numbered by element in the order of the structure's list, and are given only where an element's atoms differ by 0.05 e or more.", "A Bader charge is not an oxidation state: in a salt it's usually smaller, and in an alloy it also counts how the atoms share the space.", "Our own script averages the atoms' charges, and gives any maximum of the density on a bond between two like atoms of a non-metal or metalloid to those atoms.", "Electrons between the atoms, as in an electride, count as an atom's unless the density has a maximum there."], "values": {"mean_charges_e": {"Sc": 1.54, "Co": -0.85, "Cu": -0.8, "Ga": -0.36}, "charges_of_unlike_sites_e": {"Ga1": -0.33, "Ga2": -0.39}, "mean_basin_volumes_Å3": {"Sc": 11.3, "Co": 15.8, "Cu": 15.8, "Ga": 17.4}}, "structure": {"cell": {"a": 6.445, "b": 4.014, "c": 9.587}, "sites": [["Sc", "2a", 0, 0, 0], ["Sc", "2b", 0.5, 0, 0.1503], ["Co", "2a", 0, 0, 0.2796], ["Cu", "2b", 0.5, 0, 0.8656], ["Ga", "4c", 0.1961, 0, 0.709], ["Ga", "4c", 0.2976, 0, 0.4359]], "relaxed_in": "r²SCAN", "starting_structure": "a calculated one from the Open Quantum Materials Database"}, "ground_state": {"method": "r²SCAN", "program": "our DFT code", "energy_above_hull_meV_per_atom": 0, "magnetic_order": "none"}, "run_times": {"this_property": ["Our DFT code, r²SCAN single point with Bader charges (8 atoms, 800 k-points): 78 s on 4 vCPUs (AMD EPYC)."]}}